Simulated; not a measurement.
{"formula": "Y2RuIrAl", "space_group": "Imm2", "property": "electric field gradients and quadrupole couplings", "method": {"name": "r²SCAN", "program": "dft", "known_error": "These runs use's own PAW data, which differ from the ground state's."}, "notes": ["The gradients are for atoms at rest. Vzz is the tensor's principal value of largest size. A coupling is the size of eQVzz/h, for the isotope's tabulated quadrupole moment Q (Stone, IAEA, INDC(NDS)-0833, 2021).", "Spin–orbit coupling is left out, which can move the gradients at and beside Ir. In our tests it moved some heavy elements' by next to nothing, and Bi's in Bi₂Se₃ by over half."], "caution": "Some of these results are doubtful; see the notes after them.", "structure": {"cell": {"a": 4.007, "b": 8.531, "c": 5.866}, "sites": [["Y", "4d", 0, 0.2985, 0], ["Ru", "2a", 0, 0, 0.2663], ["Ir", "2a", 0, 0, 0.7384], ["Al", "2b", 0, 0.5, 0.5048]], "relaxed_in": "r²SCAN", "starting_structure": "a calculated one from the Open Quantum Materials Database"}, "values": {"sites": {"Y": {"Vzz_1e21_V_per_m2": -7.48, "asymmetry": 0.32}, "Ru": {"Vzz_1e21_V_per_m2": -16.7, "asymmetry": 0.3, "isotope": "101Ru", "quadrupole_coupling_size_MHz": 185, "highest_NQR_line_MHz": 54.6}, "Ir": {"Vzz_1e21_V_per_m2": -41.2, "asymmetry": 0.45, "Vzz_axis": "along c (towards a neighbouring Ru)", "isotope": "191Ir", "quadrupole_coupling_size_MHz": 813, "highest_NQR_line_MHz": 420}, "Al": {"Vzz_1e21_V_per_m2": 4.68, "asymmetry": 0.52, "isotope": "27Al", "quadrupole_coupling_size_MHz": 16.6, "highest_NQR_line_MHz": 4.75}}}, "ground_state": {"method": "r²SCAN", "program": "dft", "energy_above_hull_meV_per_atom": 0, "magnetic_order": "none"}, "notes_on_the_results": {"notes": ["By Löwdin's projections in the DFT code, Ir's d orbitals hold 8.18 electrons, and dxy + dx²−y² − (dxz + dyz)/2 − dz² is +0.09, with z along the axis of Vzz. These counts move charge from anions to cations, so they compare only between sites with like neighbours, and to about 0.03 electron. A positive imbalance makes Vzz more positive, but uneven p orbitals, which aren't counted, often outweigh it.", "The gradient at Ir is less sure than the known error says.", "At Y, Ru and Al, a coarser mesh of k-points may change the gradient by up to a quarter, or by 0.04 × 10²¹ V/m² where it is small."]}, "run_times": {"this_property": ["r²SCAN single point with electric field gradients (5 atoms, 4,000 k-points): 3.7 min on 4 vCPUs (Intel Xeon).", "r²SCAN single point with electric field gradients on a coarser k-mesh as a check (5 atoms, 1,944 k-points): 2.0 min on 4 vCPUs (Intel Xeon).", "r²SCAN single point (5 atoms, 864 k-points): 25 s on 4 vCPUs (AMD EPYC).", "Together these used 24 vCPU-minutes."]}}